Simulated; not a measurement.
{"formula": "LaMg2SnGe", "space_group": "I4mm", "property": "electric field gradients and quadrupole couplings", "method": {"name": "r²SCAN", "program": "dft", "known_error": "In our tests on 74 crystals, 83 quadrupole couplings of various elements lay typically 10% from the measured ones, and within 25% four times in five, though small ones can be far off."}, "notes": ["The gradients are for atoms at rest. Vzz is the tensor's principal value of largest size. A coupling is the size of eQVzz/h, for the isotope's tabulated quadrupole moment Q (Stone, IAEA, INDC(NDS)-0833, 2021).", "Spin–orbit coupling is left out, which can move the gradients at and beside Sn. In our tests it moved some heavy elements' by next to nothing, and Bi's in Bi₂Se₃ by over half."], "caution": "Some of these results are doubtful; see the notes after them.", "structure": {"cell": {"a": 4.479, "c": 12.239}, "sites": [["La", "2a", 0, 0, 0], ["Mg", "4b", 0, 0.5, 0.24], ["Sn", "2a", 0, 0, 0.3884], ["Ge", "2a", 0, 0, 0.611]], "relaxed_in": "r²SCAN", "starting_structure": "a calculated one from the Open Quantum Materials Database"}, "values": {"sites": {"La": {"Vzz_1e21_V_per_m2": 4.08, "asymmetry": 0.0, "Vzz_axis": "along c", "isotope": "139La", "quadrupole_coupling_size_MHz": 20.3, "highest_NQR_line_MHz": 4.36}, "Mg": {"Vzz_1e21_V_per_m2": 0.15, "asymmetry": 0.24, "isotope": "25Mg", "quadrupole_coupling_size_MHz": 0.711, "highest_NQR_line_MHz": 0.211}, "Sn": {"Vzz_1e21_V_per_m2": 17.9, "asymmetry": 0.0}, "Ge": {"Vzz_1e21_V_per_m2": 9.89, "asymmetry": 0.0, "isotope": "73Ge", "quadrupole_coupling_size_MHz": 46.9, "highest_NQR_line_MHz": 7.82}}}, "ground_state": {"method": "r²SCAN", "program": "dft", "energy_above_hull_meV_per_atom": 44, "magnetic_order": "none"}, "notes_on_the_results": {"notes": ["At Mg, Sn and Ge, a coarser mesh of k-points may change the gradient by up to a quarter, or by 0.04 × 10²¹ V/m² where it is small."]}, "run_times": {"this_property": ["r²SCAN single point with electric field gradients, 2 runs (5 atoms): 21 s (1,600 k-points) and 36 s (3,200 k-points) on 4 vCPUs (AMD EPYC)."]}}